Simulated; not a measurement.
{"formula": "K3Ho2ScO6", "space_group": "C2/m", "property": "band gap", "method": {"name": "HSE06, without phonons or spin–orbit coupling", "program": "our DFT code", "known_error": "In our tests on crystals other than halides to which it gave 4 to 6 eV, HSE06 missed 14 measured band gaps by 0.4 eV on average, nearly always too narrow, and 28 edges of absorption by as much, either way."}, "notes": ["Real 4f levels can lie within the gap, and absorb light below it.", "Coordinates of k are in the reciprocal axes of the conventional cell.", "The remaining notes are on the crystal's structure and ground state.", "Ho is calculated as trivalent, with its 4f electrons held in the core, so their moment and levels are left out. Its PAW file is pslibrary's, regenerated with an added f projector that was set by agreement with VASP."], "values": {"band_gap_eV": 5.48, "gap_type": "indirect", "valence_top_at": "Γ", "conduction_bottom_at": "zone-boundary point k = (0, 1, 0)", "least_direct_gap_eV": 5.62, "least_direct_gap_at": "zone-boundary point k = (0.5, 0.5, −0.5)"}, "structure": {"cell": {"a": 5.818, "b": 10.077, "c": 6.46, "beta": 107.46}, "sites": [["K", "2a", 0, 0, 0], ["K", "4g", 0, 0.3353, 0], ["Ho", "4h", 0, 0.1667, 0.5], ["Sc", "2d", 0, 0.5, 0.5], ["O", "4i", 0.2405, 0, 0.6824], ["O", "8j", 0.2211, 0.3398, 0.6829]], "relaxed_in": "r²SCAN", "starting_structure": "a calculated one from the Alexandria database"}, "ground_state": {"method": "r²SCAN", "program": "our DFT code", "energy_above_hull_meV_per_atom": 11, "band_gap_eV": 4.38, "magnetic_order_without_4f_moments": "none"}, "run_times": {"this_property": ["Our DFT code, HSE06 single point with band energies (12 atoms, 30 k-points, bands at 6 k-points): 33 s on 16 vCPUs (Intel Xeon)."]}}